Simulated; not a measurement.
{"formula": "ScV2O6", "space_group": "Cm", "property": "altermagnetism and spin splitting", "method": {"name": "r²SCAN+U (U = 1 eV on V)", "program": "dft", "known_error": "Its classing of a given order agreed with a second analysis for all 137 antiferromagnets in our tests, so it is as sure as the calculated order and structure."}, "notes": ["The remaining notes are on the crystal's structure and ground state.", "r²SCAN+U can choose the wrong magnetic order, or give one to a crystal that really has none.", "A U can give moments to a compound with one d electron that really has none, as it does the metal SrVO₃, and VO₂, whose ions really pair."], "values": {"is_altermagnet": false, "largest_spin_moment_within_a_sphere_μB": 0.7}, "structure": {"cell": {"a": 9.473, "b": 3.617, "c": 6.552, "beta": 115.88}, "sites": [["Sc", "2a", 0, 0, 0], ["V", "2a", 0.1463, 0, 0.6026], ["V", "2a", 0.7835, 0, 0.3406], ["O", "2a", 0.2289, 0, 0.3635], ["O", "2a", 0.304, 0, 0.8501], ["O", "2a", 0.6087, 0, 0.0609], ["O", "2a", 0.6545, 0, 0.5391], ["O", "2a", 0.9271, 0, 0.2522], ["O", "2a", 0.9847, 0, 0.6646]], "relaxed_in": "r²SCAN+U (U = 1 eV on V)", "starting_structure": "a calculated one from the Alexandria database"}, "ground_state": {"method": "r²SCAN+U", "program": "dft", "energy_above_hull_meV_per_atom": 52, "magnetic_order": "antiferromagnetic"}, "notes_on_the_results": {"notes": ["In the calculated order, spins are opposed in all of the V2–V2 pairs at 3.62 Å and in half at 5.07 Å. An element's sites are numbered as they come in the structure. The real crystal's pattern can be another.", "It isn't an altermagnet, since a translation takes one spin's atoms to the other's, which makes the two spins' bands the same at every k-point. None of the orders that were searched is one."]}}